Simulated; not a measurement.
{"formula": "V5Ru6In", "space_group": "Immm", "property": "magnetic ground state among collinear orders", "method": {"name": "r²SCAN", "program": "dft", "known_error": "On metals of V to Ni other than oxides and halides in our tests, it told rightly whether a magnet has a net moment or is an antiferromagnet in 82 of 96, made strong magnets' net moments 14% too large on average, and gave moments to 13 of 22 that have no magnetic order. Its competing phases and elements may have used any of our builds. Put on one zero, their energies agreed within 0.13 meV per atom in nine of ten, but about one magnetic run in fifty ended in another state."}, "notes": ["The moments are spins alone, and a site's is that within a sphere whose radius is about 0.4 of its atom's shortest bond.", "A label such as V1 counts that element's sites, in the structure's order.", "The polarisation is averaged over about 0.1 eV.", "Moments that are too large can reverse the polarisation's sign, as they do in iron.", "In our tests r²SCAN made most magnetic metals' net moments too large, a few by over half. A weak moment can be several times too large, and even a large one may not be real."], "caution": "Some of these results are doubtful; see the notes after them.", "structure": {"cell": {"a": 4.266, "b": 6.112, "c": 12.827}, "sites": [["V", "2a", 0, 0, 0], ["V", "4i", 0, 0, 0.3342], ["V", "4j", 0.5, 0, 0.1691], ["Ru", "4h", 0, 0.2669, 0.5], ["Ru", "8l", 0, 0.2399, 0.1712], ["In", "2d", 0.5, 0, 0.5]], "relaxed_in": "r²SCAN", "starting_structure": "a calculated one from the Alexandria database"}, "values": {"magnetic_order": "ferromagnetic", "kind_of_order_is_decided_in_this_method": true, "net_moment_μB_per_formula_unit": 3.48, "magnetisation_T": 0.24, "site_moments_μB": {"V1": 0.54, "V2": 0.87, "V3": 0.91, "Ru1": -0.16, "Ru2": -0.17}, "spin_polarisation_at_fermi_level_percent": 74, "list_of_orders": [{"order": "parallel spins", "energy_meV_per_magnetic_atom": 0}, {"order": "spins opposed in half of the V2–V3 pairs at 3.01 Å, half of the V1–V3 pairs at 3.04 Å, none of the V2–V3 pairs at 3.06 Å and none of the V1–V1 pairs at 6.11 Å (0.3 to 1.0 μB on V)", "energy_meV_per_magnetic_atom": 24}, {"order": "spins opposed in none of the V2–V3 pairs at 3.01 Å, half of the V1–V3 pairs at 3.04 Å, all of the V2–V3 pairs at 3.06 Å and none of the V1–V1 pairs at 6.11 Å (0.2 to 0.9 μB on V)", "energy_meV_per_magnetic_atom": 32}, {"order": "spins opposed in all of the V2–V3 pairs at 3.01 Å and none at 3.06 Å (0.7 μB on only 4/5 of the V)", "energy_meV_per_magnetic_atom": 36}]}, "ground_state": {"method": "r²SCAN", "program": "dft", "energy_above_hull_meV_per_atom": 44}, "notes_on_the_results": {"notes": ["By their coarse meshes of k-points, the list's energies can be several meV off.", "This is the lowest state found from 23 collinear starts. The list's distances and energies, per V, are from rougher runs with fewer k-points, on the structure relaxed from parallel spins. With the two compared states relaxed and with the full k-points, the best other state (spins opposed in none of the V2–V3 pairs at 3.01 Å, none of V1–V3 at 3.04 Å, half of V2–V3 at 3.06 Å and none of V1–V1 at 6.11 Å) lies 19.1 meV per V higher. The list leaves out further states, from +37 up."]}}